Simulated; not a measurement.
{"series": "O atoms through sheets with a six-atom hole (one ring)", "what_changes": "the sheet", "about": "These values are gathered from the members' own records, and the series may have further members that aren't given here. A pair of members is compared in the methods that have both. The methods disagree on it if two put it in opposite orders, each by more than any stated margin, and it's otherwise too close to tell if one is within that margin. Signs are counted likewise. A percentage is null where the mean size is within the margin. Agreement between methods doesn't show that they're right.", "quantities": [{"quantity": "the barrier for one neutral atom to pass through, from where it lands on the upper face (0 where it falls into the opening; a low one can hide a deep trap, as it leaves out the energy to get away), in eV", "methods_and_checks": ["Plane-wave PAW DFT in VASP 6.6.1, on a neutral, free-standing sheet. r²SCAN+rVV10 (in TaS₂ and NbS₂, rev-vdW-DF2) relaxed the minima and paths, which the learned potential PET-MAD-S 1.6 proposed, and the other functionals are single points at its structures. Energies are static, with no zero-point terms. This kind missed its only measured barrier: r²SCAN+rVV10 gives 4.2 eV for H through flat graphene, four times the 1.0 eV that one lab infers for it (Sun et al., arXiv:1912.09220), perhaps of another process. H's binding to graphene is within 3% of a value inferred from its lifetime on graphite, and Si's bond in graphene's vacancy within 4% of its imaged length. Six of seven observed sites or moments are right. The exception is H on h-BN, which is seen on B in a thin film, and here rests unbonded. Nothing is checked for the chalcogenides, or for a barrier at a defect. The search can miss a lower path or minimum. Two random cases that were searched again, harder and from another seed, gave the same within 1 meV, which is too few to say how often. The cell's size is still untested for atoms. The other functionals are at the main one's lattice constant, so part of their spread is strain. In graphene and h-BN, RPBE gains about 0.8 eV for each Å by which the sheet's bonds lengthen in all, which can be most of a low barrier, and rev-vdW-DF2 a third of that. "], "members": [{"member": "graphene", "note": "From above the atom relaxes as far as it does from below, so no barrier was found on the way in. What holds it back is the depth of its minimum. In r²SCAN+rVV10 the opening holds the atom 5.2 eV more tightly than the perfect sheet's face does, so getting away costs more than passing. 1 of the proposed minima didn't relax in DFT, and could be lower.", "r²SCAN+rVV10": 0.0}, {"member": "monolayer h-BN", "note": "From above the atom relaxes as far as it does from below, so no barrier was found on the way in. What holds it back is the depth of its minimum. In r²SCAN+rVV10 the opening holds the atom 3.9 eV more tightly than the perfect sheet's face does, so getting away costs more than passing.", "r²SCAN+rVV10": 0.0}]}, {"quantity": "the atom's binding energy in the deepest minimum that was found at the opening with the sheet's atoms in their places, from the free atom (positive where it binds), in eV", "methods_and_checks": ["Plane-wave PAW DFT in VASP 6.6.1, on a neutral, free-standing sheet. r²SCAN+rVV10 (in TaS₂ and NbS₂, rev-vdW-DF2) relaxed the minima and paths, which the learned potential PET-MAD-S 1.6 proposed, and the other functionals are single points at its structures. Energies are static, with no zero-point terms. This kind missed its only measured barrier: r²SCAN+rVV10 gives 4.2 eV for H through flat graphene, four times the 1.0 eV that one lab infers for it (Sun et al., arXiv:1912.09220), perhaps of another process. H's binding to graphene is within 3% of a value inferred from its lifetime on graphite, and Si's bond in graphene's vacancy within 4% of its imaged length. Six of seven observed sites or moments are right. The exception is H on h-BN, which is seen on B in a thin film, and here rests unbonded. Nothing is checked for the chalcogenides, or for a barrier at a defect. The search can miss a lower path or minimum. Two random cases that were searched again, harder and from another seed, gave the same within 1 meV, which is too few to say how often. The cell's size is still untested for atoms. The other functionals are at the main one's lattice constant, so part of their spread is strain. In graphene and h-BN, RPBE gains about 0.8 eV for each Å by which the sheet's bonds lengthen in all, which can be most of a low barrier, and rev-vdW-DF2 a third of that. "], "members": [{"member": "graphene", "note": "1 of the proposed minima didn't relax in DFT, and could be lower.", "r²SCAN+rVV10": 7.0, "HSE06+D3(BJ)": 7.06, "rev-vdW-DF2": 7.74, "RPBE+D3(0)": 7.29}, {"member": "monolayer h-BN", "r²SCAN+rVV10": 5.42, "HSE06+D3(BJ)": 5.31, "rev-vdW-DF2": 5.93, "RPBE+D3(0)": 5.53}], "agreement": {"margin": 0.1, "all methods": {"on_each_member's_sign": {"agree": 2, "disagree": 0}, "on_each_pair's_order": {"agree": 1, "disagree": 0}}, "HSE06+D3(BJ) against r²SCAN+rVV10": {"on_each_member's_sign": {"agree": 2, "disagree": 0}, "on_each_pair's_order": {"agree": 1, "disagree": 0}, "mean_difference": -0.025, "mean_absolute_difference_as_percent_of_the_mean_size": 1.4, "mean_absolute_difference_in_changes_between_members_as_percent_of_their_mean_size": 10.8}, "rev-vdW-DF2 against r²SCAN+rVV10": {"on_each_member's_sign": {"agree": 2, "disagree": 0}, "on_each_pair's_order": {"agree": 1, "disagree": 0}, "mean_difference": 0.625, "mean_absolute_difference_as_percent_of_the_mean_size": 10.1, "mean_absolute_difference_in_changes_between_members_as_percent_of_their_mean_size": 14.6}, "RPBE+D3(0) against r²SCAN+rVV10": {"on_each_member's_sign": {"agree": 2, "disagree": 0}, "on_each_pair's_order": {"agree": 1, "disagree": 0}, "mean_difference": 0.2, "mean_absolute_difference_as_percent_of_the_mean_size": 3.2, "mean_absolute_difference_in_changes_between_members_as_percent_of_their_mean_size": 11.4}}}]}